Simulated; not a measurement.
{"formula": "MgMnV5O12", "space_group": "P1", "property": "Bader charges", "method": {"name": "r²SCAN+U (U = 1.7 eV on Mn and 1 eV on V), with Bader's analysis of the density", "program": "our DFT code", "known_error": "In our tests on over 100 crystals, our DFT code's and VASP's mean charges of an element differed by 0.01 e in the median, and by about 0.3 e at most, in perchlorates, where our DFT code's match a calculation with all the electrons."}, "notes": ["Sites are numbered by element in the order of the structure's list, and are given only where an element's atoms differ by 0.05 e or more.", "A Bader charge is not an oxidation state: in a salt it's usually smaller, and in an alloy it also counts how the atoms share the space.", "Our own script averages the atoms' charges, and gives any maximum of the density on a bond between two like atoms of a non-metal or metalloid to those atoms.", "The remaining notes are on the crystal's structure and ground state.", "In our tests on oxides, the gap in r²SCAN with a U missed measured ones by 0.5 eV on average, and was about as often too wide as too narrow.", "r²SCAN+U can choose the wrong magnetic order, or give one to a crystal that really has none."], "values": {"mean_charges_e": {"Mg": 1.78, "Mn": 1.61, "V": 2.16, "O": -1.18}, "charges_of_unlike_sites_e": {"V1": 2.14, "V2": 2.04, "V3": 2.15, "V4": 2.17, "V5": 2.29, "O1": -1.13, "O2": -1.22, "O3": -1.18, "O4": -1.08, "O5": -1.21, "O6": -1.18, "O7": -1.15, "O8": -1.22, "O9": -1.03, "O10": -1.25, "O11": -1.22, "O12": -1.3}, "mean_basin_volumes_Å3": {"Mg": 5.1, "Mn": 10.6, "V": 7.9, "O": 14.9}}, "structure": {"cell": {"a": 5.445, "b": 6.962, "c": 6.969, "alpha": 75.35, "beta": 71.5, "gamma": 71.47}, "sites": [["Mg", "1a", -0.0058, 0.0055, -0.0047], ["Mn", "1a", 0.9957, 0.6193, 0.381], ["V", "1a", 0.0057, 0.5415, 0.8983], ["V", "1a", 0.4973, 0.8084, 0.1947], ["V", "1a", 0.4878, 0.3426, 0.1075], ["V", "1a", 0.5294, 0.8782, 0.6647], ["V", "1a", 0.9868, 0.1007, 0.4675], ["O", "1a", 0.0665, 0.3226, 0.3292], ["O", "1a", 0.0917, 0.9318, 0.2925], ["O", "1a", 0.1359, 0.0214, 0.6691], ["O", "1a", 0.3526, 0.458, 0.8812], ["O", "1a", 0.4098, 0.8645, 0.9328], ["O", "1a", 0.4191, 0.5409, 0.2496], ["O", "1a", 0.5643, 0.7535, 0.463], ["O", "1a", 0.5705, 0.0731, 0.143], ["O", "1a", 0.6491, 0.121, 0.5611], ["O", "1a", 0.8591, 0.326, 0.9735], ["O", "1a", 0.8981, 0.6897, 0.6759], ["O", "1a", 0.9002, 0.7203, 0.0768]], "relaxed_in": "r²SCAN+U (U = 1.7 eV on Mn and 1 eV on V)", "starting_structure": "a calculated one from the Materials Project"}, "ground_state": {"method": "r²SCAN+U", "program": "our DFT code", "energy_above_hull_meV_per_atom": 76, "magnetic_order": "ferromagnetic"}, "run_times": {"this_property": ["Our DFT code, r²SCAN+U single point with Bader charges (19 atoms, 192 k-points, spin-polarised): 2.0 min on 16 vCPUs (AMD EPYC)."]}}